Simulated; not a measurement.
{"formula": "Ge4Se3S", "space_group": "P-1", "property": "a dopant's or impurity's charge states, levels and formation energy", "of": {"defect": "Rh on Ge's site", "site": ["Ge", "2i", 0.2418, 0.616, 0.6208]}, "series": ["Guests on Ge's site in Ge4Se3S (P-1)", "Rh on Ge's site in different crystals"], "results": {"r²SCAN+rVV10": {"method": {"name": "r²SCAN+rVV10 supercell at one k-point, searched from several starting structures in PBEsol, corrected for its size, and set against HSE06's band edges, with the energies of the states that are stable or nearly so from a larger supercell of 144 atoms at four k-points", "program": "VASP 6.6.1 for the supercells and the alignment of the band edges, and our DFT code for the host's permittivities, gap in HSE06 and competing phases, with our own scripts for the search, the relaxations and the size correction", "known_error": "As it's run here, against 33 measured levels of 4d and 5d metals on a site (21 in Si or Ge), this method was 0.18 eV off on average, or 14% of the gap (35% at worst), and mostly too high, where guessing mid-gap is 26% off. Any that it didn't find in the gap (5) count as at its edge. That passed our mark. The tests of the method as it's run here weren't blind: the calculation, and our rules for which values count, were refined after results on those cases had been seen, though nothing was fitted to them. Formation energies were checked only for 8 interstitial 3d metals in Si, and were 0.43 eV (16%) from measured ones on average, and mostly too low.", "formation_energies": "They are VASP's, all raised by 0.01 eV, which is our DFT code's difference from it on single points at a charge of 0, each with its own elements. That is because VASP's PAW files here are lighter."}, "values": {"host_band_gap_in_HSE06_eV": 1.46, "stable_charges": [1, 0, -1, -2, -3], "transition_levels": [{"charges": "+1/0", "above_valence_band_eV": 0.37, "below_conduction_band_eV": 1.09}, {"charges": "0/-1", "above_valence_band_eV": 0.74, "below_conduction_band_eV": 0.72}, {"charges": "-1/-2", "above_valence_band_eV": 0.98, "below_conduction_band_eV": 0.47}, {"charges": "-2/-3", "above_valence_band_eV": 1.16, "below_conduction_band_eV": 0.29}], "formation_energy_with_fermi_level_at_valence_band_top_eV": {"+1": 1.68, "0": 2.05, "-1": 2.79, "-2": 3.77, "-3": 4.93}, "formation_energy_with_fermi_level_in_mid_gap_eV": 2.05, "growth_for_these_energies": {"favours_the_defect": "most", "chemical_potentials_from_elements_at_0_K_eV": {"Rh": -1.61, "Ge": 0.0}, "in_equilibrium_with": ["the phases into which the crystal would decompose, in its place", "elemental Ge", "solid GeS₂ from the Materials Project", "solid Rh₂Ge₃S₃ from the Materials Project"]}, "unpaired_electrons": {"+1": 0, "0": 1, "-1": null, "-2": 1, "-3": 0}, "capture_of_a_carrier": {"check_of_the_relaxation_energy": {"method": "r²SCAN+rVV10 in VASP, on its own structures, corrected for each cell's size", "in_the_first_supercell_at_one_k_point_eV": 0.3, "in_144_atoms_with_four_k_points_eV": 0.28}, "charge_before": -1, "captures": "hole", "zero_phonon_line_eV": 0.74, "relaxation_energy_eV": 0.3, "mean_phonon_energy_meV": 16, "huang_rhys_factor": 18.8, "classical_barrier_to_nonradiative_capture_eV": 0.17, "emission_peak_if_radiative_eV": 0.44, "emission_width_at_300_K_eV": 0.3}}, "bader_charges": {"method": "Bader's partition of r²SCAN+rVV10's density in our DFT code, on VASP's structures and spins, in units of e. They are usually much smaller than formal charges.", "by_the_cell's_charge": {"+1": {"guest": 0.26, "atom_that_it_replaces": 0.74, "nearest_neighbours": [{"element": "Ge", "count": 2, "mean_charge": 0.79, "in_the_perfect_crystal": 0.74}, {"element": "Se", "count": 3, "mean_charge": -0.54, "in_the_perfect_crystal": -0.68}, {"element": "S", "count": 1, "mean_charge": -0.72, "in_the_perfect_crystal": -0.86}]}, "0": {"guest": 0.2, "atom_that_it_replaces": 0.74, "nearest_neighbours": [{"element": "Ge", "count": 2, "mean_charge": 0.75, "in_the_perfect_crystal": 0.74}, {"element": "Se", "count": 3, "mean_charge": -0.58, "in_the_perfect_crystal": -0.68}, {"element": "S", "count": 1, "mean_charge": -0.78, "in_the_perfect_crystal": -0.86}]}, "−1": {"guest": 0.04, "atom_that_it_replaces": 0.74, "nearest_neighbours": [{"element": "Ge", "count": 2, "mean_charge": 0.73, "in_the_perfect_crystal": 0.74}, {"element": "Se", "count": 3, "mean_charge": -0.61, "in_the_perfect_crystal": -0.68}, {"element": "S", "count": 1, "mean_charge": -0.79, "in_the_perfect_crystal": -0.86}]}, "−2": {"guest": -0.08, "atom_that_it_replaces": 0.74, "nearest_neighbours": [{"element": "Ge", "count": 2, "mean_charge": 0.68, "in_the_perfect_crystal": 0.74}, {"element": "Se", "count": 3, "mean_charge": -0.64, "in_the_perfect_crystal": -0.68}, {"element": "S", "count": 1, "mean_charge": -0.86, "in_the_perfect_crystal": -0.86}]}, "−3": {"guest": -0.2, "atom_that_it_replaces": 0.74, "nearest_neighbours": [{"element": "Ge", "count": 2, "mean_charge": 0.63, "in_the_perfect_crystal": 0.74}, {"element": "Se", "count": 3, "mean_charge": -0.65, "in_the_perfect_crystal": -0.68}, {"element": "S", "count": 1, "mean_charge": -0.9, "in_the_perfect_crystal": -0.86}]}}}, "second_code": {"method": "Our DFT code repeated the stable states in r²SCAN+rVV10 as single points on VASP's structures and spins, with its own PAW files and its own energies of the elements. It then searched each for a lower electronic state, with the spin free and the atoms held. The structures, the band edges, any change in a larger supercell and any hydrogen-like estimate are taken from the first calculation, so those aren't checked.", "levels_above_valence_band": {"(+1/0)": {"VASP_eV": 0.37, "dft_eV": 0.36, "difference_as_percent_of_the_gap": -0.3}, "(0/−1)": {"VASP_eV": 0.74, "dft_eV": 0.77, "difference_as_percent_of_the_gap": 2.0}, "(−1/−2)": {"VASP_eV": 0.98, "dft_eV": 0.99, "difference_as_percent_of_the_gap": 0.8}, "(−2/−3)": {"VASP_eV": 1.16, "dft_eV": 1.19, "difference_as_percent_of_the_gap": 1.6}}, "formation_energy_from_the_elements_in_mid_gap": {"VASP_eV": 0.43, "dft_eV": 0.44, "difference_as_percent": 2.8}, "search_by_charge": {"+1": "It found no state more than 0.05 eV lower.", "0": "It found no state more than 0.05 eV lower.", "−1": "It found no state more than 0.05 eV lower.", "−2": "It found no state more than 0.05 eV lower.", "−3": "It found no state more than 0.05 eV lower."}}, "g0w0": {"method": "Our DFT code ran G₀W₀ from r²SCAN, without spin–orbit coupling, on the host's own cell, with a k-mesh of 3×3×2, and on the defect's closed shells, with the supercell's 64 sites and one k-point. A closed shell's quasiparticle gives the level with the atoms held, and our own code corrects that for the cell's size, taking its charge as a point. VASP's energy of the relaxation that follows is added where an electron leaves, and subtracted where one arrives. A level that takes several electrons at once is the mean of its steps. These levels weren't converged in the cell's size or checked against measurements, and a d or f level can depend strongly on the functional from which G₀W₀ starts.", "host's_gap_eV": 1.6, "levels": {"(+1/0)": {"r²SCAN+rVV10's_level_as_percent_of_HSE06's_gap": 25, "G₀W₀'s_level_above_its_valence_band_eV": 0.5, "as_percent_of_its_gap": 31, "steps": [{"from_charge": 1, "to_charge": 0, "G₀W₀'s_level_with_the_atoms_held_eV": 0.68, "r²SCAN+rVV10's_relaxation_energy_eV": 0.16, "change_in_a_larger_supercell_eV": -0.02}]}, "(0/−1)": {"r²SCAN+rVV10's_level_as_percent_of_HSE06's_gap": 51, "G₀W₀'s_level_above_its_valence_band_eV": 0.83, "as_percent_of_its_gap": 52, "steps": [{"from_charge": -1, "to_charge": 0, "G₀W₀'s_level_with_the_atoms_held_eV": 0.48, "r²SCAN+rVV10's_relaxation_energy_eV": 0.3, "change_in_a_larger_supercell_eV": 0.06}]}, "(−1/−2)": {"r²SCAN+rVV10's_level_as_percent_of_HSE06's_gap": 67, "G₀W₀'s_level_above_its_valence_band_eV": 1.16, "as_percent_of_its_gap": 72, "steps": [{"from_charge": -1, "to_charge": -2, "G₀W₀'s_level_with_the_atoms_held_eV": 1.43, "r²SCAN+rVV10's_relaxation_energy_eV": 0.25, "change_in_a_larger_supercell_eV": -0.02}]}, "(−2/−3)": {"r²SCAN+rVV10's_level_as_percent_of_HSE06's_gap": 80, "G₀W₀'s_level_above_its_valence_band_eV": 1.29, "as_percent_of_its_gap": 81, "steps": [{"from_charge": -3, "to_charge": -2, "G₀W₀'s_level_with_the_atoms_held_eV": 1.07, "r²SCAN+rVV10's_relaxation_energy_eV": 0.19, "change_in_a_larger_supercell_eV": 0.03}]}}}}, "HSE06": {"method": {"name": "HSE06 supercell at one k-point, with the atoms relaxed from where r²SCAN+rVV10 left them after a search in PBEsol, and also from where the other hybrid did, and corrected for its size, with r²SCAN+rVV10's changes of energy in a larger supercell of 144 atoms at four k-points", "program": "Our DFT code, after the semilocal runs in VASP 6.6.1, with our own scripts for the search, the relaxations and the size correction", "known_error": "As it's run here, against 33 measured levels of 4d and 5d metals on a site (21 in Si or Ge), this method was 0.12 eV off on average, or 10% of the gap (32% at worst), and mostly too high, where guessing mid-gap is 26% off. Any that it didn't find in the gap (6) count as at its edge. That passed our mark. The tests of the method as it's run here weren't blind: the calculation, and our rules for which values count, were refined after results on those cases had been seen, though nothing was fitted to them."}, "values": {"host_band_gap_eV": 1.46, "stable_charges": [1, 0, -1, -2, -3], "transition_levels": [{"charges": "+1/0", "above_valence_band_eV": 0.36, "below_conduction_band_eV": 1.1}, {"charges": "0/-1", "above_valence_band_eV": 0.86, "below_conduction_band_eV": 0.6}, {"charges": "-1/-2", "above_valence_band_eV": 1.08, "below_conduction_band_eV": 0.39}, {"charges": "-2/-3", "above_valence_band_eV": 1.25, "below_conduction_band_eV": 0.21}], "capture_of_a_carrier": {"check_of_the_relaxation_energy": {"method": "r²SCAN+rVV10 in VASP, on its own structures, corrected for each cell's size", "in_the_first_supercell_at_one_k_point_eV": 0.3, "in_144_atoms_with_four_k_points_eV": 0.28}, "charge_before": -1, "captures": "hole", "zero_phonon_line_eV": 0.86, "relaxation_energy_eV": 0.4, "mean_phonon_energy_meV": 15, "huang_rhys_factor": 27.3, "classical_barrier_to_nonradiative_capture_eV": 0.14, "emission_peak_if_radiative_eV": 0.47, "emission_width_at_300_K_eV": 0.34}}}, "DD-RSH-CAM": {"method": {"name": "DD-RSH-CAM supercell at one k-point, with the atoms relaxed from where r²SCAN+rVV10 left them after a search in PBEsol, and also from where the other hybrid did, and corrected for its size, with r²SCAN+rVV10's changes of energy in a larger supercell of 144 atoms at four k-points", "program": "Our DFT code, after the semilocal runs in VASP 6.6.1, with our own scripts for the search, the relaxations and the size correction", "known_error": "As it's run here, against 31 measured levels of 4d and 5d metals on a site (21 in Si or Ge), this method was 0.17 eV off on average, or 13% of the gap (32% at worst), and mostly too high, where guessing mid-gap is 25% off. Any that it didn't find in the gap (6) count as at its edge. That passed our mark. It gave no value for 2 more. The tests of the method as it's run here weren't blind: the calculation, and our rules for which values count, were refined after results on those cases had been seen, though nothing was fitted to them."}, "values": {"host_band_gap_eV": 1.41, "stable_charges": [1, 0, -1, -2, -3], "transition_levels": [{"charges": "+1/0", "above_valence_band_eV": 0.26, "below_conduction_band_eV": 1.16}, {"charges": "0/-1", "above_valence_band_eV": 0.78, "below_conduction_band_eV": 0.63}, {"charges": "-1/-2", "above_valence_band_eV": 1.23, "below_conduction_band_eV": 0.18}, {"charges": "-2/-3", "above_valence_band_eV": 1.33, "below_conduction_band_eV": 0.08}], "capture_of_a_carrier": {"charge_before": -1, "captures": "hole", "zero_phonon_line_eV": 0.78, "relaxation_energy_eV": 0.28, "mean_phonon_energy_meV": 18, "huang_rhys_factor": 15.7, "classical_barrier_to_nonradiative_capture_eV": 0.23, "emission_peak_if_radiative_eV": 0.5, "emission_width_at_300_K_eV": 0.29}}}}, "agreement": "The functionals r²SCAN+rVV10, HSE06 and DD-RSH-CAM agree that this defect can turn positive (a donor level) or negative (an acceptor level), and that it is stable at a charge of +1, 0, −1, −2 and −3. A level counts here however deep it is, and needn't dope the crystal. Of the levels that can be compared, (−1/−2) differs most: r²SCAN+rVV10, HSE06 and DD-RSH-CAM put it 67%, 74% and 87% of the way up their gaps, and differ by 20% of the gap. These results aren't independent: the hybrids start from r²SCAN+rVV10's structures and spins, or from each other's, and try no other charge, and r²SCAN+rVV10 takes HSE06's band edges. At a charge of −1 their spins differ, with a net moment of 0 μB in r²SCAN+rVV10, 0 μB in HSE06 and 2 μB in DD-RSH-CAM.", "formation_energy_from_the_elements_in_mid_gap": {"about": "The guest comes from its element at 0 K, and any atom that it replaces returns to its own, so no compound limits their chemical potentials. The Fermi level is in the middle of HSE06's gap, and each method has its own lowest charge there. The elements have r²SCAN's structures and magnetic orders in each method, but for weak moments and moves worth under 0.05 eV, and any change that r²SCAN found in a larger supercell is added in each. Unless it's noted otherwise, the r²SCAN and rev-vdW-DF2 values are VASP's, shifted by our DFT code's difference from it on single points in r²SCAN. The HSE06 value comes from the same code and supercells as its levels, with no dispersion forces. The rev-vdW-DF2 value comes from single points in VASP on r²SCAN's structures and spins, at each charge within 0.5 eV of the lowest in r²SCAN. HSE06's and rev-vdW-DF2's formation energies haven't been checked against measurements. The charge in mid-gap is 0 in r²SCAN+rVV10, 0 in HSE06, −1 in rev-vdW-DF2. HSE06's value rests on elemental Rh, and a hybrid is poorly suited to a metal with partly filled d bands.", "r²SCAN+rVV10": {"program": "VASP, shifted towards our DFT code", "charge": 0, "energy_eV": 0.44}, "HSE06": {"program": "our DFT code", "charge": 0, "energy_eV": -0.03, "by_charge_with_fermi_level_at_valence_band_top_eV": {"+1": -0.4, "0": -0.03, "−1": 0.83, "−2": 1.91, "−3": 3.16}}, "rev-vdW-DF2": {"program": "VASP, shifted towards our DFT code", "charge": -1, "energy_eV": 0.83}, "agreement": {"on_the_sign": "too near zero to tell", "spread_eV": 0.86, "spread_as_percent_of_the_mean_size": 198}}, "explaining_quantities": {"about": "These are for the first supercell, and the charges that came out stable, except those whose energy is only an estimate. Each functional relaxes from the last one's structure, and stops once it's predicted to gain under 8 meV more (16 in r²SCAN, after its first step), so distances may be a few hundredths of an Å off its own minimum, or still the last one's. One k-point can split bonds that should be equal, by as much as 6% for a soft centre in a narrow gap, and so a splitting of that size doesn't show a real distortion. A guest's move off its site may be false too. Orbitals are Kohn–Sham ones at the supercell's one k-point, which misses the band edges, and count from that functional's own valence-band top with no correction for the cell's charge, so they aren't transition levels. The nearest atoms needn't all be bonded.", "host_band_edges_on_r²SCAN+rVV10's_structure_with_the_mean_potentials_aligned": {"r²SCAN+rVV10": {"valence_band_top_eV": 0.0, "conduction_band_bottom_eV": 1.1}, "HSE06": {"valence_band_top_eV": -0.16, "conduction_band_bottom_eV": 1.3}}, "host_static_permittivity_in_r²SCAN_principal_values": [17.0, 17.6, 21.9], "r²SCAN+rVV10": {"moments_and_shares": "within VASP's atomic spheres", "nearest_atoms_of_the_replaced_atom_Å": {"S": [2.44], "Se": [2.57, 2.59]}, "by_charge": {"+1": {"nearest_atoms_Å": {"S": [2.42], "Se": [2.49, 2.54, 2.61], "Ge": [2.64, 2.66]}, "guest_off_its_site_Å": 0.94, "largest_move_of_a_host_atom_Å": 0.94, "the_cell's_moment_μB": 0, "highest_filled_orbital": {"eV": -0.19, "percent_on_the_guest": 3}, "lowest_empty_orbital": {"eV": 0.42, "percent_on_the_guest": 42}}, "0": {"nearest_atoms_Å": {"S": [2.47], "Se": [2.47, 2.58, 2.63], "Ge": [2.65, 2.65]}, "guest_off_its_site_Å": 0.91, "largest_move_of_a_host_atom_Å": 0.93, "the_cell's_moment_μB": 1, "moment_on_the_guest_μB": 0.51, "highest_filled_orbital": {"eV": 0.16, "percent_on_the_guest": 36}, "lowest_empty_orbital": {"eV": 0.71, "percent_on_the_guest": 37}}, "-1": {"is_settled": false, "nearest_atoms_Å": {"Ge": [2.46, 2.56], "Se": [2.46, 2.59, 2.77], "S": [2.48]}, "guest_off_its_site_Å": 0.93, "largest_move_of_a_host_atom_Å": 0.94, "the_cell's_moment_μB": 0, "highest_filled_orbital": {"eV": 0.23, "percent_on_the_guest": 32}, "lowest_empty_orbital": {"eV": 0.84, "percent_on_the_guest": 39}}, "-2": {"nearest_atoms_Å": {"Ge": [2.41, 2.44], "Se": [2.46, 2.63, 2.75], "S": [2.63]}, "guest_off_its_site_Å": 0.94, "largest_move_of_a_host_atom_Å": 0.9, "the_cell's_moment_μB": 1, "moment_on_the_guest_μB": 0.33, "highest_filled_orbital": {"eV": 0.4, "percent_on_the_guest": 27}, "lowest_empty_orbital": {"eV": 0.75, "percent_on_the_guest": 35}}, "-3": {"nearest_atoms_Å": {"Ge": [2.36, 2.38], "Se": [2.45, 2.63, 2.78], "S": [2.7]}, "guest_off_its_site_Å": 0.96, "largest_move_of_a_host_atom_Å": 0.92, "the_cell's_moment_μB": 0, "highest_filled_orbital": {"eV": 0.49, "percent_on_the_guest": 29}, "lowest_empty_orbital": {"eV": 1.34, "percent_on_the_guest": 3}}}}, "HSE06": {"moments_and_shares": "Hirshfeld's and Voronoi's, in our DFT code", "nearest_atoms_of_the_replaced_atom_Å": {"S": [2.43], "Se": [2.57, 2.57]}, "by_charge": {"+1": {"nearest_atoms_Å": {"S": [2.4], "Se": [2.48, 2.5, 2.57], "Ge": [2.66, 2.67]}, "guest_off_its_site_Å": 0.94, "largest_move_of_a_host_atom_Å": 0.97, "the_cell's_moment_μB": 0, "highest_filled_orbital": {"eV": -0.2, "percent_on_the_guest": 2}, "lowest_empty_orbital": {"eV": 0.9, "percent_on_the_guest": 31}}, "0": {"nearest_atoms_Å": {"S": [2.45], "Se": [2.47, 2.54, 2.59], "Ge": [2.7, 2.71]}, "guest_off_its_site_Å": 0.9, "largest_move_of_a_host_atom_Å": 0.95, "the_cell's_moment_μB": 1, "moment_on_the_guest_μB": 0.56, "highest_filled_orbital": {"eV": 0.08, "percent_on_the_guest": 21}, "lowest_empty_orbital": {"eV": 1.2, "percent_on_the_guest": 26}}, "-1": {"nearest_atoms_Å": {"S": [2.45], "Se": [2.46, 2.55, 2.75], "Ge": [2.48, 2.57]}, "guest_off_its_site_Å": 0.93, "largest_move_of_a_host_atom_Å": 0.97, "the_cell's_moment_μB": 0, "highest_filled_orbital": {"eV": 0.22, "percent_on_the_guest": 19}, "lowest_empty_orbital": {"eV": 1.37, "percent_on_the_guest": 24}}, "-2": {"nearest_atoms_Å": {"Ge": [2.44, 2.48], "Se": [2.47, 2.58, 2.71], "S": [2.6]}, "guest_off_its_site_Å": 0.94, "largest_move_of_a_host_atom_Å": 0.93, "the_cell's_moment_μB": 1, "moment_on_the_guest_μB": 0.4, "highest_filled_orbital": {"eV": 0.49, "percent_on_the_guest": 17}, "lowest_empty_orbital": {"eV": 1.31, "percent_on_the_guest": 22}}, "-3": {"nearest_atoms_Å": {"Ge": [2.39, 2.4], "Se": [2.45, 2.59, 2.75], "S": [2.69]}, "guest_off_its_site_Å": 0.95, "largest_move_of_a_host_atom_Å": 0.94, "the_cell's_moment_μB": 0, "highest_filled_orbital": {"eV": 0.55, "percent_on_the_guest": 17}, "lowest_empty_orbital": {"eV": 1.72, "percent_on_the_guest": 1}}}}, "DD-RSH-CAM": {"moments_and_shares": "Hirshfeld's and Voronoi's, in our DFT code", "nearest_atoms_of_the_replaced_atom_Å": {"S": [2.43], "Se": [2.58, 2.58]}, "by_charge": {"+1": {"nearest_atoms_Å": {"S": [2.39], "Se": [2.49, 2.5, 2.57], "Ge": [2.67, 2.69]}, "guest_off_its_site_Å": 0.92, "largest_move_of_a_host_atom_Å": 0.96, "the_cell's_moment_μB": 0, "highest_filled_orbital": {"eV": -0.18, "percent_on_the_guest": 1}, "lowest_empty_orbital": {"eV": 0.96, "percent_on_the_guest": 30}}, "0": {"nearest_atoms_Å": {"S": [2.47], "Se": [2.48, 2.54, 2.58], "Ge": [2.78, 2.79]}, "guest_off_its_site_Å": 0.87, "largest_move_of_a_host_atom_Å": 0.92, "the_cell's_moment_μB": 1, "moment_on_the_guest_μB": 0.73, "highest_filled_orbital": {"eV": -0.06, "percent_on_the_guest": 11}, "lowest_empty_orbital": {"eV": 1.17, "percent_on_the_guest": 25}}, "-1": {"nearest_atoms_Å": {"Se": [2.59, 2.64, 2.77], "S": [2.59], "Ge": [2.68, 2.71]}, "guest_off_its_site_Å": 0.89, "largest_move_of_a_host_atom_Å": 0.73, "the_cell's_moment_μB": 2, "moment_on_the_guest_μB": 1.35, "highest_filled_orbital": {"eV": 0.22, "percent_on_the_guest": 14}, "lowest_empty_orbital": {"eV": 1.61, "percent_on_the_guest": 4}}, "-2": {"nearest_atoms_Å": {"Ge": [2.43, 2.56], "Se": [2.5, 2.66, 2.7], "S": [2.65]}, "guest_off_its_site_Å": 0.95, "largest_move_of_a_host_atom_Å": 0.88, "the_cell's_moment_μB": 1, "moment_on_the_guest_μB": 0.73, "highest_filled_orbital": {"eV": 0.4, "percent_on_the_guest": 17}, "lowest_empty_orbital": {"eV": 1.58, "percent_on_the_guest": 8}}, "-3": {"nearest_atoms_Å": {"Ge": [2.39, 2.4], "Se": [2.45, 2.59, 2.75], "S": [2.7]}, "guest_off_its_site_Å": 0.95, "largest_move_of_a_host_atom_Å": 0.95, "the_cell's_moment_μB": 0, "highest_filled_orbital": {"eV": 0.54, "percent_on_the_guest": 17}, "lowest_empty_orbital": {"eV": 1.67, "percent_on_the_guest": 1}}}}}, "structure": {"host": {"relaxed_in": "r²SCAN+rVV10", "relaxed_by": "our DFT code", "cell": {"a": 5.879, "b": 5.879, "c": 11.485, "alpha": 101.76, "beta": 102.22, "gamma": 100.71}, "sites": [["Ge", "2i", 0.1277, 0.246, 0.1248], ["Ge", "2i", 0.2418, 0.616, 0.6208], ["Ge", "2i", 0.2437, 0.8702, 0.3798], ["Ge", "2i", 0.3627, 0.2547, 0.8678], ["Se", "2i", 0.2075, 0.697, 0.1512], ["Se", "2i", 0.2975, 0.8064, 0.8498], ["Se", "2i", 0.3033, 0.2989, 0.3545], ["S", "2i", 0.1889, 0.2112, 0.6502]], "starting_structure": "an ordered model of a disordered alloy, made by putting other elements into a structure from the Materials Project or the Crystallography Open Database and relaxing it with the learned potential PET-OMat"}, "defect_in_r²SCAN+rVV10": {"supercell_vectors_Å": [[-11.759, 0.017, -0.021], [3.539, -2.952, -10.849], [-3.71, -11.548, 0.007]], "the_16_nearest_atoms_from_the_guest_by_charge_Å": {"+1": [["S", -0.1, -2.23, 0.94], ["Se", 1.21, -0.98, -1.94], ["Se", 2.29, 0.56, 0.94], ["Se", -0.65, 0.62, 2.45], ["Ge", -2.16, -0.29, -1.49], ["Ge", -0.1, 2.18, -1.53], ["Ge", -2.49, -2.65, 0.77], ["S", -2.4, 2.02, -2.04], ["Ge", 2.24, 3.13, 0.83], ["Se", -3.76, 0.68, 1.1], ["S", -1.38, 3.64, 1.13], ["Ge", 3.75, -0.44, -1.58], ["Ge", 1.21, -3.57, -1.6], ["Ge", 0.23, -2.46, 3.39], ["Ge", 3.31, -2.63, 0.91], ["Ge", 2.52, 0.28, 3.53]], "0": [["S", -0.15, -2.28, 0.94], ["Se", 1.17, -0.98, -1.95], ["Se", -0.64, 0.61, 2.43], ["Se", 2.37, 0.59, 0.99], ["Ge", -2.21, -0.31, -1.42], ["Ge", -0.14, 2.17, -1.51], ["Ge", -2.51, -2.64, 0.73], ["S", -2.45, 2.03, -2.06], ["Ge", 2.26, 3.11, 0.8], ["Se", -3.78, 0.7, 1.06], ["S", -1.39, 3.66, 1.1], ["Ge", 1.15, -3.57, -1.64], ["Ge", 3.73, -0.47, -1.67], ["Ge", 0.18, -2.47, 3.36], ["Ge", 3.26, -2.59, 0.89], ["Ge", 2.56, 0.32, 3.52]], "-1, not settled": [["Ge", -2.16, -0.36, -1.11], ["Se", 1.14, -1.02, -1.93], ["S", -0.19, -2.28, 0.95], ["Ge", -0.19, 2.09, -1.47], ["Se", -0.61, 0.61, 2.44], ["Se", 2.47, 0.57, 1.12], ["S", -2.48, 2.01, -1.98], ["Ge", -2.56, -2.67, 0.75], ["Ge", 2.32, 3.04, 0.84], ["Se", -3.77, 0.69, 1.09], ["S", -1.37, 3.64, 1.13], ["Ge", 1.09, -3.59, -1.62], ["Ge", 0.15, -2.46, 3.37], ["Ge", 3.8, -0.59, -1.74], ["Ge", 3.21, -2.6, 0.92], ["Se", 0.54, 1.84, -3.93]], "-2": [["Ge", -2.11, -0.29, -1.11], ["Ge", -0.13, 2.12, -1.2], ["Se", 1.16, -0.98, -1.94], ["Se", -0.64, 0.61, 2.48], ["S", -0.2, -2.4, 1.04], ["Se", 2.45, 0.57, 1.12], ["S", -2.46, 2.07, -1.92], ["Ge", -2.54, -2.68, 0.77], ["Ge", 2.3, 3.05, 0.81], ["Se", -3.78, 0.7, 1.11], ["S", -1.39, 3.65, 1.13], ["Ge", 1.11, -3.53, -1.68], ["Ge", 3.19, -2.58, 0.91], ["Ge", 3.83, -0.55, -1.76], ["Ge", 0.13, -2.53, 3.42], ["Se", 0.56, 1.94, -3.85]], "-3": [["Ge", -2.08, -0.26, -1.09], ["Ge", -0.01, 2.13, -1.04], ["Se", 1.16, -0.96, -1.94], ["Se", -0.64, 0.63, 2.48], ["S", -0.15, -2.45, 1.13], ["Se", 2.46, 0.59, 1.15], ["S", -2.4, 2.12, -1.85], ["Ge", -2.48, -2.67, 0.79], ["Ge", 2.33, 3.08, 0.83], ["Se", -3.79, 0.75, 1.14], ["Ge", 1.13, -3.48, -1.69], ["S", -1.38, 3.69, 1.17], ["Ge", 3.18, -2.54, 0.94], ["Ge", 3.87, -0.53, -1.75], ["Ge", 0.15, -2.56, 3.48], ["Se", 0.6, 1.98, -3.85]]}}}, "notes": {"on all the methods": ["Charges from +3 to −3 were calculated, in a supercell of 64 atoms whose images lie 11.8 Å apart. There, at one mean-value k-point, away from Γ, VASP relaxed 158 defect structures with PBEsol, and then, with r²SCAN+rVV10, the best at each charge that the defect held. A relaxation stops, often at its first step in the second functional, once it is predicted to gain under 4 meV more in the first or 8 meV in the second (16 after its first step), and that gain is counted. One that runs out of steps may have up to 50 meV left. The size correction (after Kumagai and Oba) uses a static permittivity of 17 to 22 by axis. Of the structures in PBEsol, 60 began from random distortions on the reported site, at charges of +1, 0, −1, −2 and −3, and one of these came to no usable end. Where PBEsol left other forms near the best there, the lowest few were relaxed in r²SCAN+rVV10 too. That stage found no clearly lower state that is counted. Since the first supercell's size can decide between close structures, two more of them, at a charge of −1, were relaxed in r²SCAN+rVV10 in a larger one too. No clearly lower state came of that. Each of three sites of Ge had its own search through the charges. The numbers here are for the site Ge2, on which the defect costs least in r²SCAN+rVV10, to within 0.05 eV, at a charge of 0. Of the four sites that Ge has, only three were calculated.", "The levels on the other sites are only for information, and are from r²SCAN+rVV10's energies in the first supercell, counted from HSE06's valence-band top. On Ge3 it costs 0.11 eV more in mid-gap, and has (+1/0) at 0.36 eV; (0/−1) at 0.56 eV; (−1/−2) at 0.92 eV; (−2/−3) at 1.02 eV. On Ge1 it costs 0.14 eV more in mid-gap, and has (+1/0) at 0.43 eV; (0/−1) at 0.51 eV; (−1/−2) at 1.14 eV; (−2/−3) at 1.15 eV.", "Only the nearest neighbours are listed, so longer bonds may be left out.", "An element's sites are numbered in the order in which the structure lists them.", "Every value leaves out spin–orbit coupling, which in r²SCAN+rVV10 hardly changes the host's gap.", "The host was relaxed with its symmetry kept. On a coarser k-mesh that both codes took, VASP's gap with the supercell's PAW files differs from our DFT code's in HSE06 by −0.006 eV (−0.4%), and in DD-RSH-CAM by +0.026 eV (+1.8%).", "DD-RSH-CAM's share of exact exchange comes from the electronic permittivity in r²SCAN, and wasn't made self-consistent. Fitted to the screening in the random-phase approximation on r²SCAN's bands, its inverse range is 1.24 Å⁻¹.", "The search can still miss a lower structure. In 91 settled defects of a random sample, twelve further random starting structures at each charge that they held lowered the least energy at some Fermi level by over 0.1 eV in 11, in r²SCAN's first supercell. The median of those falls was 0.4 eV (17% of the gap), and the largest 1.9 eV. Counting unstable charges too, 27 of 424 states fell by over 0.1 eV. This record's values include no such further random structures.", "To scale any error here, 0.1 eV is 6.9% of this crystal's gap in HSE06. The tests and other runs of ours that the methods' notes cite mostly used earlier builds of the programs."], "on r²SCAN+rVV10": ["Aligned by the mean electrostatic potential, HSE06's valence-band top lies 0.16 eV below r²SCAN+rVV10's, and its conduction-band bottom 0.19 eV above r²SCAN+rVV10's, whose gap is 1.10 eV with the supercell's settings. Unless it is said below, a deep level stays put while those edges move, so its depth changes by that edge's shift.", "With r²SCAN+rVV10, VASP also relaxed the states that are stable or nearly so in a larger supercell, of 144 atoms whose images lie 15.6 Å apart, and corrected them likewise. That changed their energies by −0.08 eV at +1, −0.11 eV at 0, −0.05 eV at −1, −0.08 eV at −2 and −0.04 eV at −3. In that cell they and the perfect crystal were last relaxed with four k-points in place of one, which by itself changed their energies by up to 0.07 eV. The results include those changes, while the structures and the relaxation that follows a capture are the first cell's. Any other charge takes the change of the nearest one that was repeated. Counting from the valence-band top, the first cell alone gave (+1/0) at 0.39 eV; (0/−1) at 0.68 eV; (−1/−2) at 1.01 eV; (−2/−3) at 1.13 eV.", "At a charge of +1, it has 1 S at 2.42 Å, 3 Se at 2.49 to 2.61 Å and 2 Ge at 2.65 Å, where Ge had 1 S at 2.44 Å and 2 Se at 2.57 Å, and lies 0.9 Å off the site, and one Se atom has moved 0.9 Å towards the defect's site. At a charge of 0, with one unpaired electron and 58% of the atoms' spin on one Rh, it has 3 Se at 2.47 to 2.63 Å, 1 S at 2.47 Å and 2 Ge at 2.65 Å, where Ge had 1 S at 2.44 Å and 2 Se at 2.57 Å, and lies 0.9 Å off the site, and one Se atom has moved 0.9 Å towards the defect's site. At a charge of −1, it has 2 Ge at 2.46 to 2.56 Å, 3 Se at 2.46 to 2.77 Å and 1 S at 2.48 Å, where Ge had 1 S at 2.44 Å and 2 Se at 2.57 Å, and lies 0.9 Å off the site, and one Se atom has moved 0.9 Å towards the defect's site. At a charge of −2, with one unpaired electron and 43% of the atoms' spin on one Rh, it has 2 Ge at 2.41 to 2.44 Å, 3 Se at 2.46 to 2.75 Å and 1 S at 2.63 Å, where Ge had 1 S at 2.44 Å and 2 Se at 2.57 Å, and lies 0.9 Å off the site, and one Se atom has moved 0.9 Å towards the defect's site. At a charge of −3, it has 2 Ge at 2.37 Å, 3 Se at 2.45 to 2.78 Å and 1 S at 2.70 Å, where Ge had 1 S at 2.44 Å and 2 Se at 2.57 Å, and lies 1.0 Å off the site, and one Se atom has moved 0.9 Å towards the defect's site.", "These energies put the crystal 31 meV per atom above its competing phases of other formulas, so it is taken as level with them, which narrows the chemical potentials' range or fixes them.", "At a charge of −1 the defect can capture a hole from the valence-band top, which frees 0.74 eV. The atoms then move, by 5.4 amu^½ Å in mass-weighted distance, and give 0.30 eV to phonons, so the emission peaks at 0.44 eV. Of that relaxation, 0.04 eV is the correction for the cell's size, mostly for the ions' polarisation beyond it. The motion and its forces are only those within the cell. By the forces that set off that motion, the phonons' mean energy is 16 meV, and so the Huang–Rhys factor is 19. That makes the band 0.16 eV wide at half its height in the cold, and 0.30 eV at 300 K. The two states' parabolas cross 0.17 eV up, which is the classical barrier to capture without light. Any error in HSE06's gap passes into these energies. Stiff modes rule the phonons' mean energy, so the Huang–Rhys factor is a lower bound. This isn't the light of a transition within Rh's own d or f shells, which wasn't calculated. In our tests of an earlier version of this method in GaN, emission peaks were 0.15 to 0.9 eV too low, or 4 to 26% of its gap.", "Where Rh has a partly filled d or f shell, its levels are less sure, since r²SCAN misplaces such a shell. The spin isn't settled, since in the first supercell, with two unpaired electrons the charge of −1 lies only about 0.11 eV higher than with none. That near the conduction-band bottom, and at so high a charge, (−2/−3) may not lie in the gap at all, given the error of the correction for the cell's size. No sure result came of the search for a distortion that traps a hole at a charge of −1, so a lower state at a charge of 0 may have been missed.", "These further numbers aren't settled. At a charge of 0 the search for a trapped hole found one that is bound by 0.65 eV, but its level reached the gap's other edge, where this method can't follow it. The distortion that traps the hole costs 0.24 eV, so that its light would peak at 0.56 eV.", "The charge −2 is stable by only 0.09 eV, which is within this method's error, so it may not be stable at all.", "The chemical potentials rest on energies at 0 K in r²SCAN+rVV10, by our DFT code, of the elements, the host and any competing phases, each relaxed within its symmetry and searched for lower magnetic states in small cells. Those phases were picked from lists of known and predicted crystals by earlier calculations and learned potentials' estimates, so one may have been missed. Unmeasured cells that seem to be only the host with a little of the guest weren't counted."], "on HSE06": ["Our DFT code then relaxed the perfect cell and eight of the defect's structures in HSE06, on the same lattice but without dispersion forces. The perfect cell's atoms moved by up to 0.02 Å, which gained 0.02 eV, and the defect's structures were given the same moves beforehand. The valence-band top and the gap of 1.47 eV are HSE06's by our DFT code for the crystal's own cell, whose atoms were relaxed likewise, but on a k-mesh and with its symmetry kept. That widened the gap by 0.01 eV.", "At each structure's end our DFT code searched for a lower electronic state, with the net spin free. The atoms were held in that search, so it can miss a state that is lower only once they have moved. For the states that count it found none more than 0.03 eV lower.", "At a charge of −1 the defect was also relaxed from the structure and spin that it has in DD-RSH-CAM, which gave no clearly lower state that it holds tightly. At a charge of −2 the defect was also relaxed from the structure and spin that it has in DD-RSH-CAM, which gave no clearly lower state that it holds tightly.", "With r²SCAN+rVV10, VASP also relaxed the states that are stable or nearly so in a larger supercell, of 144 atoms whose images lie 15.6 Å apart, and corrected them likewise. That changed their energies by −0.08 eV at +1, −0.11 eV at 0, −0.05 eV at −1, −0.08 eV at −2 and −0.04 eV at −3. In that cell they and the perfect crystal were last relaxed with four k-points in place of one, which by itself changed their energies by up to 0.07 eV. HSE06 wasn't run in that cell, and its energies at those charges are given the same changes. Any other charge takes the change of the nearest one that was repeated.", "As the Fermi level rises through the gap, the defect's charge goes from +1 to 0, then −1, then −2, then −3. (+1/0) lies 0.36 eV above the valence-band top and 1.10 eV below the conduction-band bottom. (0/−1) lies 0.86 eV above the valence-band top and 0.60 eV below the conduction-band bottom. (−1/−2) lies 1.08 eV above the valence-band top and 0.39 eV below the conduction-band bottom. (−2/−3) lies 1.25 eV above the valence-band top and 0.21 eV below the conduction-band bottom.", "Counting from the valence-band top, the study from r²SCAN+rVV10's energies, in HSE06's gap of 1.46 eV on r²SCAN's structure, has (+1/0) at 0.37 eV; (0/−1) at 0.74 eV; (−1/−2) at 0.98 eV; (−2/−3) at 1.16 eV.", "At a charge of +1, it has 1 S at 2.40 Å, 3 Se at 2.48 to 2.57 Å and 2 Ge at 2.66 Å, where Ge had 1 S at 2.44 Å and 2 Se at 2.56 Å, and lies 0.9 Å off the site, and one Se atom has moved 1.0 Å towards the defect's site. At a charge of 0, with one unpaired electron and 54% of the atoms' spin on one Rh, it has 1 S at 2.45 Å, 3 Se at 2.47 to 2.59 Å and 2 Ge at 2.70 Å, where Ge had 1 S at 2.44 Å and 2 Se at 2.56 Å, and lies 0.9 Å off the site, and one Se atom has moved 0.9 Å towards the defect's site. At a charge of −1, it has 1 S at 2.45 Å, 3 Se at 2.46 to 2.75 Å and 2 Ge at 2.48 to 2.57 Å, where Ge had 1 S at 2.44 Å and 2 Se at 2.56 Å, and lies 0.9 Å off the site, and one Se atom has moved 1.0 Å towards the defect's site. At a charge of −2, with one unpaired electron and 40% of the atoms' spin on one Rh, it has 2 Ge at 2.44 to 2.48 Å, 3 Se at 2.47 to 2.71 Å and 1 S at 2.60 Å, where Ge had 1 S at 2.44 Å and 2 Se at 2.56 Å, and lies 0.9 Å off the site, and one Se atom has moved 0.9 Å towards the defect's site. At a charge of −3, it has 2 Ge at 2.39 Å, 3 Se at 2.45 to 2.75 Å and 1 S at 2.69 Å, where Ge had 1 S at 2.44 Å and 2 Se at 2.56 Å, and lies 1.0 Å off the site, and one Se atom has moved 0.9 Å towards the defect's site.", "The defect's own relaxation in HSE06 gained 0.03 eV at +1, 0.04 eV at 0, 0.03 eV at −1, 0.04 eV at −2 and 0.02 eV at −3.", "At a charge of −1 the defect can capture a hole from the valence-band top, which frees 0.86 eV. The atoms then move, by 6.2 amu^½ Å in mass-weighted distance, and give 0.40 eV to phonons, so the emission peaks at 0.47 eV. Of that relaxation, 0.05 eV is the correction for the cell's size, mostly for the ions' polarisation beyond it. The motion and its forces are only those within the cell. By the forces that set off that motion, the phonons' mean energy is 15 meV, and so the Huang–Rhys factor is 27. That makes the band 0.18 eV wide at half its height in the cold, and 0.34 eV at 300 K. The two states' parabolas cross 0.14 eV up, which is the classical barrier to capture without light. Any error in HSE06's gap passes into these energies. Stiff modes rule the phonons' mean energy, so the Huang–Rhys factor is a lower bound. This isn't the light of a transition within Rh's own d or f shells, which wasn't calculated. This hybrid's light, as it's calculated here, wasn't checked against measurement.", "Where Rh has a partly filled d or f shell, its levels are less sure, since its starting structures and spins come from semilocal functionals, and a hybrid too can misplace such a shell. That near the conduction-band bottom, and at so high a charge, (−2/−3) may not lie in the gap at all, given the error of the correction for the cell's size. No sure result came of the search for a distortion that traps a hole at a charge of −1, so a lower state at a charge of 0 may have been missed.", "The charges −1 and −2 are stable by 0.11 eV at most, which is within this method's error, so they may not all be stable."], "on DD-RSH-CAM": ["Our DFT code then relaxed the perfect cell and seven of the defect's structures in DD-RSH-CAM, on the same lattice but without dispersion forces. The perfect cell's atoms moved by up to 0.02 Å, which gained 0.01 eV, and the defect's structures were given the same moves beforehand. The valence-band top and the gap of 1.41 eV are DD-RSH-CAM's by our DFT code for the crystal's own cell, whose atoms were relaxed likewise, but on a k-mesh and with its symmetry kept. That hardly changed the gap. DD-RSH-CAM's share of exact exchange falls from 100% at short range to 8% at long range, which is the inverse of the crystal's electronic permittivity, and is half way between at 0.4 Å.", "At each structure's end our DFT code searched for a lower electronic state, with the net spin free. The atoms were held in that search, so it can miss a state that is lower only once they have moved. For the states that count it found none more than 0.03 eV lower.", "At a charge of −2 the defect was also relaxed from the structure and spin that it has in HSE06, which gave no clearly lower state that it holds tightly.", "With r²SCAN+rVV10, VASP also relaxed the states that are stable or nearly so in a larger supercell, of 144 atoms whose images lie 15.6 Å apart, and corrected them likewise. That changed their energies by −0.08 eV at +1, −0.11 eV at 0, −0.05 eV at −1, −0.08 eV at −2 and −0.04 eV at −3. In that cell they and the perfect crystal were last relaxed with four k-points in place of one, which by itself changed their energies by up to 0.07 eV. DD-RSH-CAM wasn't run in that cell, and its energies at those charges are given the same changes. Any other charge takes the change of the nearest one that was repeated.", "As the Fermi level rises through the gap, the defect's charge goes from +1 to 0, then −1, then −2, then −3. (+1/0) lies 0.26 eV above the valence-band top and 1.16 eV below the conduction-band bottom. (0/−1) lies 0.78 eV above the valence-band top and 0.63 eV below the conduction-band bottom. (−1/−2) lies 1.23 eV above the valence-band top and 0.18 eV below the conduction-band bottom. (−2/−3) lies 1.33 eV above the valence-band top and 0.08 eV below the conduction-band bottom.", "Counting from the valence-band top, the study from r²SCAN+rVV10's energies, in HSE06's gap of 1.5 eV, has (+1/0) at 0.37 eV; (0/−1) at 0.74 eV; (−1/−2) at 0.98 eV; (−2/−3) at 1.16 eV. That puts (+1/0) 1.09 eV, (0/−1) 0.72 eV, (−1/−2) 0.47 eV and (−2/−3) 0.29 eV below HSE06's conduction-band bottom.", "At a charge of +1, it has 1 S at 2.39 Å, 3 Se at 2.49 to 2.57 Å and 2 Ge at 2.68 Å, where Ge had 1 S at 2.44 Å and 2 Se at 2.57 Å, and lies 0.9 Å off the site, and one Se atom has moved 1.0 Å towards the defect's site. At a charge of 0, with one unpaired electron and 65% of the atoms' spin on one Rh, it has 1 S at 2.47 Å, 3 Se at 2.48 to 2.58 Å and 2 Ge at 2.79 Å, where Ge had 1 S at 2.44 Å and 2 Se at 2.57 Å, and lies 0.9 Å off the site, and one Se atom has moved 0.9 Å towards the defect's site. At a charge of −1, with two unpaired electrons and 68% of the atoms' spin on one Rh, it has 3 Se at 2.59 to 2.77 Å, 1 S at 2.59 Å and 2 Ge at 2.68 to 2.71 Å, where Ge had 1 S at 2.44 Å and 2 Se at 2.57 Å, and lies 0.9 Å off the site, and one Se atom has moved 0.7 Å towards the defect's site. At a charge of −2, with one unpaired electron and 61% of the atoms' spin on one Rh, it has 2 Ge at 2.43 to 2.56 Å, 3 Se at 2.50 to 2.70 Å and 1 S at 2.65 Å, where Ge had 1 S at 2.44 Å and 2 Se at 2.57 Å, and lies 1.0 Å off the site, and one Se atom has moved 0.9 Å towards the defect's site. At a charge of −3, it has 2 Ge at 2.40 Å, 3 Se at 2.45 to 2.75 Å and 1 S at 2.70 Å, where Ge had 1 S at 2.44 Å and 2 Se at 2.57 Å, and lies 1.0 Å off the site, and one Se atom has moved 0.9 Å towards the defect's site.", "The defect's own relaxation in DD-RSH-CAM gained 0.03 eV at +1, 0.07 eV at 0, 0.16 eV at −1, 0.10 eV at −2 and 0.03 eV at −3.", "At a charge of −1 the defect can capture a hole from the valence-band top, which frees 0.78 eV. The atoms then move, by 3.7 amu^½ Å in mass-weighted distance, and give 0.28 eV to phonons, so the emission peaks at 0.50 eV. Of that relaxation, 0.05 eV is the correction for the cell's size, mostly for the ions' polarisation beyond it. The motion and its forces are only those within the cell. By the forces that set off that motion, the phonons' mean energy is 18 meV, and so the Huang–Rhys factor is 16. That makes the band 0.16 eV wide at half its height in the cold, and 0.29 eV at 300 K. The two states' parabolas cross 0.23 eV up, which is the classical barrier to capture without light. Any error in DD-RSH-CAM's gap passes into these energies. Stiff modes rule the phonons' mean energy, so the Huang–Rhys factor is a lower bound. This isn't the light of a transition within Rh's own d or f shells, which wasn't calculated. This hybrid's light, as it's calculated here, wasn't checked against measurement. This capture's relaxation rests on one k-point in the first supercell, and has no usable check on more. ", "Where Rh has a partly filled d or f shell, its levels are less sure, since its starting structures and spins come from semilocal functionals, and a hybrid too can misplace such a shell. That near the conduction-band bottom, and at so high a charge, (−1/−2) and (−2/−3) may not lie in the gap at all, given the error of the correction for the cell's size. No sure result came of the search for a distortion that traps a hole at a charge of −1, so a lower state at a charge of 0 may have been missed.", "The charge −2 is stable by only 0.05 eV, which is within this method's error, so it may not be stable at all."]}, "run_times": ["HSE06 single point, with a search for lower states, in our DFT code, 2 runs (64 atoms): 499 to 507 s each on 8 vCPUs (AMD EPYC, Intel Xeon).", "HSE06 relaxation, with a search for lower states, in our DFT code, 9 runs (64 atoms): 272 to 1,272 s each on 8 vCPUs (AMD EPYC).", "HSE06 band edges of the host in our DFT code, 2 runs (16 atoms): 40 to 44 s each on 16 vCPUs (Intel Xeon).", "HSE06 relaxation of the host's own cell in our DFT code (16 atoms): 236 s on 8 vCPUs (Intel Xeon).", "DD-RSH-CAM single point, with a search for lower states, in our DFT code, 2 runs (64 atoms): 1,225 to 1,242 s each on 8 vCPUs (Intel Xeon).", "DD-RSH-CAM relaxation, with a search for lower states, in our DFT code, 8 runs (64 atoms): 381 to 3,369 s each on 8 vCPUs (AMD EPYC, Intel Xeon).", "DD-RSH-CAM band edges of the host in our DFT code, 2 runs (16 atoms): 51 to 60 s each on 16 vCPUs (Intel Xeon).", "DD-RSH-CAM relaxation of the host's own cell in our DFT code (16 atoms): 495 s on 8 vCPUs (Intel Xeon).", "HSE06 single point of a reference in our DFT code, 2 runs (1 to 2 atoms): 16 to 18 s each on 8 vCPUs (AMD EPYC).", "r²SCAN+rVV10 single point, with a search for lower states, in our DFT code, 6 runs (64 atoms): 114 to 227 s each on 8 vCPUs (AMD EPYC, Intel Xeon).", "r²SCAN+rVV10 single point of a reference in our DFT code, 2 runs (1 to 2 atoms): 3 s each on 8 vCPUs (AMD EPYC).", "G₀W₀ of the host in our DFT code (16 atoms): 109 s on 16 vCPUs (Intel Xeon).", "G₀W₀ of a doped supercell in our DFT code, 3 runs (64 atoms): 97 to 119 s each on 16 vCPUs (AMD EPYC, Intel Xeon)."]}